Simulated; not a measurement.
{"formula": "Ba2MnZn2As2O2", "space_group": "I4/mmm", "property": "orbital make-up of the electronic states", "method": {"name": "r²SCAN, with Löwdin's projections of the states", "program": "our DFT code", "known_error": "In our tests on 61 crystals, our DFT code and VASP agreed within 0.05 eV on a centre and 1 point on a share nine times in ten, but another choice of orbitals often changes a share by 10 to 60% of itself, and typically moves a centre by 0.1 eV, or by 0.3 for an early metal's d and 0.7 for a metal's p."}, "notes": ["Our DFT code projects the states on free atoms' orbitals, made orthogonal by Löwdin's method, and our own script averages over energy, so counts and shares are approximate.", "A shell's centre is the mean energy of the middle 80% of its filled states, over all its element's atoms, and its marks are the means around their 10% and 90% points. Its count includes its share of the bonds, so a formally empty shell has one too.", "What a shell has below the lowest energy that is counted, as in the 2s bands of N, O and F, is left out, so its count can be short.", "In our tests against measurement (in arXiv:1505.05245 and arXiv:2007.11150), r²SCAN put the d states of Zn and Cd 1.6 to 3.2 eV too high.", "Densities of states are of both spins, and are converged to about 5%, except beside narrow peaks and in dips. Those at the Fermi level are averaged over about 0.1 eV, so beside a steep edge they take in its tail.", "The rest of the states lies in shells that aren't named, such as most elements' outer s, or in no orbital, as between the atoms. Most metals' empty p shells aren't projected on, so their neighbours' counts and shares take in part of that weight.", "The empty d shell of Ba is projected on for the shares, and not for the counts.", "The d shell of Ba is wide enough to take in part of the neighbours' states, so its weight at the Fermi level can be too high.", "These states are calculated without spin–orbit coupling, which would split Ba 5p.", "The remaining notes are on the crystal's structure and ground state.", "r²SCAN can give a metal moments that are too large, or that the real one lacks, and can choose the wrong order."], "caution": "The crystal's structure or ground state is in some doubt; see the notes after the results.", "structure": {"cell": {"a": 4.224, "c": 19.505}, "sites": [["Ba", "4e", 0, 0, 0.4089], ["Mn", "2a", 0, 0, 0], ["Zn", "4d", 0, 0.5, 0.25], ["As", "4e", 0, 0, 0.175], ["O", "4c", 0, 0.5, 0]], "relaxed_in": "r²SCAN", "starting_structure": "a calculated one from the Materials Project"}, "values": {"filled_shells": {"Ba 5p": {"electrons_per_atom": 5.9, "centre_eV": -13.93, "lower_mark_eV": -14.4, "upper_mark_eV": -12.8}, "Mn 3d": {"electrons_per_atom": 5.2, "centre_eV": -4.06, "lower_mark_eV": -5.8, "upper_mark_eV": -2.1}, "Zn 3d": {"electrons_per_atom": 10.0, "centre_eV": -8.43, "lower_mark_eV": -8.7, "upper_mark_eV": -8.2}, "As 4s": {"electrons_per_atom": 1.8, "centre_eV": -11.78, "lower_mark_eV": -13.4, "upper_mark_eV": -7.3}, "As 4p": {"electrons_per_atom": 4.6, "centre_eV": -3.63, "lower_mark_eV": -6.3, "upper_mark_eV": -2.0}, "O 2p": {"electrons_per_atom": 5.2, "centre_eV": -4.47, "lower_mark_eV": -6.1, "upper_mark_eV": -2.9}}, "states_at_the_fermi_level_per_eV_per_atom": 0.051, "mean_states_per_eV_per_atom_in_ranges_from_the_fermi_level": {"−1.5 to 0 eV": 0.057, "−0.3 to 0 eV": 0.049, "0 to 0.3 eV": 0.059, "0 to 1.5 eV": 0.35}, "shares_at_the_fermi_level_percent": {"O 2p": 22, "Mn 3d": 22, "Ba 5d": 11, "As 4p": 5, "the rest": 39}, "states_at_the_fermi_level_per_eV_per_atom_of_its_element": {"Ba 5d": 0.026, "Mn 3d": 0.1, "Zn 3d": 0.001, "As 4s": 0.001, "As 4p": 0.012, "O 2p": 0.05}}, "ground_state": {"method": "r²SCAN", "program": "our DFT code", "energy_above_hull_meV_per_atom": 3, "magnetic_order": "antiferromagnetic", "kind_of_order_is_decided_in_this_method": false}, "notes_on_the_results": {"notes": ["Energies are from the Fermi level, and states are counted down to −12 eV, or −17 for Ba 5p, Zn 3d and As 4s. A shell may have gaps between its marks, so its centre is a mean and needn't be a level. Weight in a distant band can pull a mark far out, and the centre too.", "Within 1.5 eV of the Fermi level the density of states, per eV and atom and averaged over about 0.1 eV, is highest (0.63) at +0.90 eV. Within 1.5 eV of the Fermi level it is lowest (0.033) at −0.80 eV.", "The remaining notes are on the crystal's structure and ground state.", "The magnetic order is undecided, since the lowest states are too close to rank with confidence."]}, "run_times": {"this_property": ["Our DFT code, r²SCAN single point with density of states, 2 runs (18 atoms, 243 k-points, 1,024-point k-mesh for the density of states, spin-polarised): 29 to 34 s each on 16 vCPUs (AMD EPYC).", "Of these, the runs added for the analysis of the shells used 7.7 vCPU-minutes.", "Of these, the runs added for the analysis of the Fermi level used 9.1 vCPU-minutes."]}}